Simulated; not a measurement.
{"series": "Wet etching by H₃PO₄, with 3 further water molecules: MO₂(OH)–OMO₂OH", "what_changes": "the element M", "about": "These values are gathered from the members' own records, and the series may have further members that aren't given here. A pair of members is compared in the methods that have both. The methods disagree on it if two put it in opposite orders, each by more than any stated margin, and it's otherwise too close to tell if one is within that margin. Signs are counted likewise. A percentage is null where the mean size is within the margin. Agreement between methods doesn't show that they're right.", "quantities": [{"quantity": "the free-energy barrier at 25 °C, in kJ/mol, as the largest rise from the separate reactants, their complex or an intermediate", "methods_and_checks": ["Each cluster is a free molecule, whose name gives the bond that breaks after a dash, or as atoms 1 and 2 of its SMILES, and one step's rate isn't a film's etch rate. The functionals' values are def2-TZVPD single points by PySCF 2.15.1, in SMD water unless another continuum is named, on B3LYP-D4's structures, which a learned potential proposed, and with B3LYP-D4's vibrations. Any CCSD(T) is Psi4 1.11's DLPNO, with MP2's correction to the basis limit and ωB97M-V's solvation. The separate reactants are the cluster alone, and the etchant with its waters, each at 1 mol/L but for water, which is pure. Every method's barrier is along the path whose top is the lowest found by ωB97M-V, though it may start from a minimum beside that path, and every method's highest free energy is on that same path, which needn't be the lowest by the other methods. These calculations missed their check against measurements. ωB97M-V's barriers are 13 kJ/mol (17%) off on average for molecules in water, and order 49 of 53 clearly different pairs rightly, but its differences are about as far off as the measured ones are large. Against films' etch rates it's 27 kJ/mol (30%) off for Si, Ge and their compounds, and 44 (54%) too low for metals' oxides. It orders only 24 of 35 clear pairs of films rightly, and wrongly makes nitride faster than silica in dilute HF, and Ge slower than Si in H₂O₂.", "A metal starts with at most four neighbours here, fewer than it has in many solids, and so may react far more easily than its film. Its levels include its uptake of water, which is taken to be fast, so they aren't like for like with a nonmetal's. It can take up only the case's own few waters, which it shares with any second metal, so it may still have too few."], "members": [{"member": "MoO₂(OH)–OMoO₂OH", "note": "Binding first.", "ωB97M-V": 35.7, "PBE0-D3(BJ)": 36.0, "r²SCAN-D4": 31.3, "LC-ωPBE-D3(BJ)": 34.7, "ωB97M-V in C-PCM": 43.4}, {"member": "WO₂(OH)–OWO₂OH", "note": "Binding first.", "ωB97M-V": 50.1, "PBE0-D3(BJ)": 45.9, "r²SCAN-D4": 48.9, "LC-ωPBE-D3(BJ)": 50.9, "ωB97M-V in C-PCM": 72.1}], "agreement": {"margin": 4.0, "all methods": {"on_each_member's_sign": {"agree": 2, "disagree": 0}, "on_each_pair's_order": {"agree": 1, "disagree": 0}}, "PBE0-D3(BJ) against ωB97M-V": {"on_each_member's_sign": {"agree": 2, "disagree": 0}, "on_each_pair's_order": {"agree": 1, "disagree": 0}, "mean_difference": -1.95, "mean_absolute_difference_as_percent_of_the_mean_size": 5.2, "mean_absolute_difference_in_changes_between_members_as_percent_of_their_mean_size": 31.3}, "r²SCAN-D4 against ωB97M-V": {"on_each_member's_sign": {"agree": 2, "disagree": 0}, "on_each_pair's_order": {"agree": 1, "disagree": 0}, "mean_difference": -2.8, "mean_absolute_difference_as_percent_of_the_mean_size": 6.5, "mean_absolute_difference_in_changes_between_members_as_percent_of_their_mean_size": 22.2}, "LC-ωPBE-D3(BJ) against ωB97M-V": {"on_each_member's_sign": {"agree": 2, "disagree": 0}, "on_each_pair's_order": {"agree": 1, "disagree": 0}, "mean_difference": -0.1, "mean_absolute_difference_as_percent_of_the_mean_size": 2.1, "mean_absolute_difference_in_changes_between_members_as_percent_of_their_mean_size": 12.5}, "ωB97M-V in C-PCM against ωB97M-V": {"on_each_member's_sign": {"agree": 2, "disagree": 0}, "on_each_pair's_order": {"agree": 1, "disagree": 0}, "mean_difference": 14.8, "mean_absolute_difference_as_percent_of_the_mean_size": 34.6, "mean_absolute_difference_in_changes_between_members_as_percent_of_their_mean_size": 99.3}}}, {"quantity": "the path's highest free energy above the separate reactants at 25 °C, in kJ/mol", "methods_and_checks": ["Each cluster is a free molecule, whose name gives the bond that breaks after a dash, or as atoms 1 and 2 of its SMILES, and one step's rate isn't a film's etch rate. The functionals' values are def2-TZVPD single points by PySCF 2.15.1, in SMD water unless another continuum is named, on B3LYP-D4's structures, which a learned potential proposed, and with B3LYP-D4's vibrations. Any CCSD(T) is Psi4 1.11's DLPNO, with MP2's correction to the basis limit and ωB97M-V's solvation. The separate reactants are the cluster alone, and the etchant with its waters, each at 1 mol/L but for water, which is pure. Every method's barrier is along the path whose top is the lowest found by ωB97M-V, though it may start from a minimum beside that path, and every method's highest free energy is on that same path, which needn't be the lowest by the other methods. These calculations missed their check against measurements. ωB97M-V's barriers are 13 kJ/mol (17%) off on average for molecules in water, and order 49 of 53 clearly different pairs rightly, but its differences are about as far off as the measured ones are large. Against films' etch rates it's 27 kJ/mol (30%) off for Si, Ge and their compounds, and 44 (54%) too low for metals' oxides. It orders only 24 of 35 clear pairs of films rightly, and wrongly makes nitride faster than silica in dilute HF, and Ge slower than Si in H₂O₂.", "A metal starts with at most four neighbours here, fewer than it has in many solids, and so may react far more easily than its film. Its levels include its uptake of water, which is taken to be fast, so they aren't like for like with a nonmetal's. It can take up only the case's own few waters, which it shares with any second metal, so it may still have too few."], "members": [{"member": "MoO₂(OH)–OMoO₂OH", "ωB97M-V": 21.4, "PBE0-D3(BJ)": 18.4, "r²SCAN-D4": 6.5, "LC-ωPBE-D3(BJ)": 16.3, "ωB97M-V in C-PCM": 9.0}, {"member": "WO₂(OH)–OWO₂OH", "ωB97M-V": -0.8, "PBE0-D3(BJ)": 13.2, "r²SCAN-D4": -2.2, "LC-ωPBE-D3(BJ)": -4.7, "ωB97M-V in C-PCM": -18.5}], "agreement": {"margin": 4.0, "all methods": {"on_each_member's_sign": {"agree": 1, "disagree": 1}, "on_each_pair's_order": {"agree": 1, "disagree": 0}}, "PBE0-D3(BJ) against ωB97M-V": {"on_each_member's_sign": {"agree": 1, "disagree": 0, "too_close_to_tell": 1}, "on_each_pair's_order": {"agree": 1, "disagree": 0}, "mean_difference": 5.5, "mean_absolute_difference_as_percent_of_the_mean_size": 76.6, "mean_absolute_difference_in_changes_between_members_as_percent_of_their_mean_size": 76.6}, "r²SCAN-D4 against ωB97M-V": {"on_each_member's_sign": {"agree": 1, "disagree": 0, "too_close_to_tell": 1}, "on_each_pair's_order": {"agree": 1, "disagree": 0}, "mean_difference": -8.15, "mean_absolute_difference_as_percent_of_the_mean_size": 73.4, "mean_absolute_difference_in_changes_between_members_as_percent_of_their_mean_size": 60.8}, "LC-ωPBE-D3(BJ) against ωB97M-V": {"on_each_member's_sign": {"agree": 1, "disagree": 0, "too_close_to_tell": 1}, "on_each_pair's_order": {"agree": 1, "disagree": 0}, "mean_difference": -4.5, "mean_absolute_difference_as_percent_of_the_mean_size": 40.5, "mean_absolute_difference_in_changes_between_members_as_percent_of_their_mean_size": 5.4}, "ωB97M-V in C-PCM against ωB97M-V": {"on_each_member's_sign": {"agree": 1, "disagree": 0, "too_close_to_tell": 1}, "on_each_pair's_order": {"agree": 1, "disagree": 0}, "mean_difference": -15.0, "mean_absolute_difference_as_percent_of_the_mean_size": 135.6, "mean_absolute_difference_in_changes_between_members_as_percent_of_their_mean_size": 23.9}}}, {"quantity": "the free energy of the whole reaction with the neutral reagent, between separate molecules with no explicit water at 25 °C, in kJ/mol", "methods_and_checks": ["Each cluster is a free molecule, whose name gives the bond that breaks after a dash, or as atoms 1 and 2 of its SMILES, and one step's rate isn't a film's etch rate. The functionals' values are def2-TZVPD single points by PySCF 2.15.1, in SMD water unless another continuum is named, on B3LYP-D4's structures, which a learned potential proposed, and with B3LYP-D4's vibrations. Any CCSD(T) is Psi4 1.11's DLPNO, with MP2's correction to the basis limit and ωB97M-V's solvation. The separate reactants are the cluster alone, and the etchant with its waters, each at 1 mol/L but for water, which is pure.", "Against eight measured equilibria, ωB97M-V's net reactions are 28 kJ/mol (109%) too favourable for the four in which HF replaces a borate's OH, and 6 (47%) off on average for the rest."], "members": [{"member": "MoO₂(OH)–OMoO₂OH", "ωB97M-V": 11.1, "PBE0-D3(BJ)": 13.2, "r²SCAN-D4": 13.8, "LC-ωPBE-D3(BJ)": 11.1, "CCSD(T)": 18.6, "ωB97M-V in C-PCM": 16.7}, {"member": "WO₂(OH)–OWO₂OH", "ωB97M-V": 14.0, "PBE0-D3(BJ)": 14.7, "r²SCAN-D4": 15.7, "LC-ωPBE-D3(BJ)": 13.2, "CCSD(T)": 20.1, "ωB97M-V in C-PCM": 14.7}], "agreement": {"margin": 4.0, "all methods": {"on_each_member's_sign": {"agree": 2, "disagree": 0}, "on_each_pair's_order": {"agree": 0, "disagree": 0, "too_close_to_tell": 1}}, "PBE0-D3(BJ) against ωB97M-V": {"on_each_member's_sign": {"agree": 2, "disagree": 0}, "on_each_pair's_order": {"agree": 0, "disagree": 0, "too_close_to_tell": 1}, "mean_difference": 1.4, "mean_absolute_difference_as_percent_of_the_mean_size": 11.2, "mean_absolute_difference_in_changes_between_members_as_percent_of_their_mean_size": null}, "r²SCAN-D4 against ωB97M-V": {"on_each_member's_sign": {"agree": 2, "disagree": 0}, "on_each_pair's_order": {"agree": 0, "disagree": 0, "too_close_to_tell": 1}, "mean_difference": 2.2, "mean_absolute_difference_as_percent_of_the_mean_size": 17.5, "mean_absolute_difference_in_changes_between_members_as_percent_of_their_mean_size": null}, "LC-ωPBE-D3(BJ) against ωB97M-V": {"on_each_member's_sign": {"agree": 2, "disagree": 0}, "on_each_pair's_order": {"agree": 0, "disagree": 0, "too_close_to_tell": 1}, "mean_difference": -0.4, "mean_absolute_difference_as_percent_of_the_mean_size": 3.2, "mean_absolute_difference_in_changes_between_members_as_percent_of_their_mean_size": null}, "CCSD(T) against ωB97M-V": {"on_each_member's_sign": {"agree": 2, "disagree": 0}, "on_each_pair's_order": {"agree": 0, "disagree": 0, "too_close_to_tell": 1}, "mean_difference": 6.8, "mean_absolute_difference_as_percent_of_the_mean_size": 54.2, "mean_absolute_difference_in_changes_between_members_as_percent_of_their_mean_size": null}, "ωB97M-V in C-PCM against ωB97M-V": {"on_each_member's_sign": {"agree": 2, "disagree": 0}, "on_each_pair's_order": {"agree": 0, "disagree": 0, "too_close_to_tell": 1}, "mean_difference": 3.15, "mean_absolute_difference_as_percent_of_the_mean_size": 25.1, "mean_absolute_difference_in_changes_between_members_as_percent_of_their_mean_size": null}}}]}